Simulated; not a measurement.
{"material": "amorphous SiO₂/largely crystalline HfO₂ with an oxide layer of Mg, at 3.6×10¹⁴ cations/cm²", "family": "thinner and thicker dipole layers between amorphous silica and largely crystalline hafnia", "design": {"dopant": "Mg", "codopant": null, "share": 50, "cations": 4}, "added_cations_1e14_per_cm2": {"Mg": 3.63}, "method": "Learned potentials made this structure. NEP89 quenched the two films, and PET-MAD relaxed them, and then, with every mass set to 25 u, melted the middle of the stack at 5000 K, held it at 3200 K for 4.5 ps, cooled it to 1400 K in 9 ps and then to 100 K, and relaxed it. r²SCAN at 500 eV (PAW, Γ point, dipole correction) then relaxed it for up to 12 steps, towards 0.12 eV/Å. Atoms tagged 0 stayed where the potentials put them, and those tagged 2 moved as one body. The undoped stacks' and crystalline oxides' values were calculated beforehand in the DFT code, with the same PAW files. A threshold shift is the vacuum step of a blank, which is the same stack with a layer of HfO₂, less this stack's. The blank's layer has as many cations as this one. What HSE06 adds to the blank is taken from a blank with eight. No cell was tested for whether bonds still join the silica to the hafnia.", "check_against_measurements": "At this dose the method failed its check. With La, Al and Y, mean shifts from the blank were 0.165 V off, where predicting no shift gives 0.166, though the three came out in the measured order. From the stack with no layer, which wasn't the check's zero, they were 0.05 V off. The measured values were interpolated or scaled from other doses, and the other elements and quantities are unchecked at this one. Measured with Mg alone, in other stacks: −0.2 V (Ritzenthaler et al., ICICDT 2015) and −0.5 V (Sato et al., VLSI Symposium 2008), both at unknown doses.", "limits": "There is no silicon channel, gate metal or fixed charge, and the layer was put at the interface by hand. The potentials have no explicit long-range electrostatics. PET-MAD's energies favour large dipoles more than r²SCAN's do, so it probably exaggerates differences between layers. The slab's free faces can set its gap. The melt's height is fixed by an assumed volume for each oxide, which the added thickness mostly repeats.", "note": "This is one small glass. Its step scatters from glass to glass by 0.6 to 1.2 V, depending on the layer, so only the mean of many is a prediction. A state's shares are as the DFT code divides it among the atoms, and another division would give other shares.", "zero_of_the_shifts": "The blank only adds HfO₂ to HfO₂, which should shift nothing, yet its vacuum step lies 0.21 ± 0.05 V from that of the stack with no layer, for an unknown cause. So the zero of these shifts is unsure by about that much, and those from the blank were mostly more negative than the measured ones.", "threshold_shift_of_all_cells_V": {"mean": -0.235, "standard_error": 0.078, "cells": 127, "mean_from_the_stack_with_no_layer": -0.021}, "r2SCAN": {"vacuum_step_hafnia_less_silica_eV": -0.275, "slab_gap_eV": 4.117, "highest_filled_state_shares": {"O": 0.95, "Si": 0.0, "Hf": 0.05, "Mg": 0.0}, "lowest_empty_state_shares": {"O": 0.65, "Si": 0.19, "Hf": 0.06, "Mg": 0.1}, "threshold_shift_V": -1.431, "largest_force_left_eV_per_angstrom": 0.086, "dopants": {"Mg": {"effective_coordination_number": 4.48, "oxygen_bond_angstrom": 2.019, "share_of_its_oxygens_on_Si": 0.72, "share_of_its_oxygens_on_Hf": 0.72}}, "Si_O_Si_bridges": 41, "oxygens_on_one_Si": 15, "O_O_bonds": 0}, "structure_from_the_learned_potentials": {"cell_angstrom": [10.5, 10.5, 27.0], "elements": "O O O O O Si Si O Si Si Si Si O O O O O O Si O O O Si O Si Si O Si Si O O O O O O Si O O O O Si O O O O Si Si Si O O O Si Si Si O O O O O O O Si O O O Si O O Si Si O O Hf Hf O Hf Hf O Hf O O O O O Hf O O O O Hf O O Hf Hf Hf Hf Hf O Hf O O Hf Hf O O O O O O O O Hf O O Hf O Hf O O O O O Hf O O Hf O O O O O Hf O O O O Hf O Hf O O O Hf O Mg O Mg Mg O O Mg O", "tags": "11100010101011010011110001001100010111001110101101010011110111000111000021212112221112111112212111112221211122222222222121111112212221112112122211111111", "positions_angstrom": [[7.558, 0.398, 10.262], [1.26, 7.765, 9.951], [6.141, 5.782, 14.58], [3.056, 2.138, 5.41], [9.836, 2.84, 7.703], [6.588, 8.017, 8.66], [8.62, 5.664, 12.244], [6.633, 6.939, 7.456], [2.746, 8.185, 9.439], [5.746, 5.693, 6.968], [5.876, 4.187, 11.296], [9.728, 3.36, 6.148], [9.731, 9.519, 10.437], [8.821, 2.061, 11.566], [7.892, 8.933, 8.505], [0.398, 0.627, 12.247], [4.562, 0.267, 6.577], [6.863, 2.815, 7.643], [5.13, 7.026, 11.09], [0.811, 3.219, 11.87], [7.338, 4.971, 11.49], [6.359, 7.334, 10.078], [1.737, 2.535, 6.244], [1.404, 1.349, 7.32], [3.181, 6.99, 6.823], [0.622, 6.238, 10.158], [0.522, 5.616, 8.652], [4.098, 9.515, 7.444], [10.224, 4.155, 14.433], [2.989, 1.917, 13.891], [2.936, 9.624, 8.596], [5.341, 8.984, 8.333], [10.031, 4.957, 6.274], [8.449, 10.155, 12.638], [1.696, 6.51, 6.422], [10.425, 1.974, 11.366], [3.841, 8.098, 10.686], [0.063, 4.715, 15.938], [3.284, 7.019, 8.458], [5.412, 4.876, 8.329], [3.346, 3.46, 14.336], [0.428, 1.732, 9.841], [4.839, 5.456, 11.108], [1.871, 3.975, 7.012], [3.101, 4.295, 12.95], [6.883, 3.196, 6.048], [3.124, 9.018, 14.789], [1.643, 4.539, 12.317], [3.531, 8.483, 6.321], [2.741, 7.471, 14.52], [0.426, 2.668, 5.288], [9.947, 9.76, 12.023], [5.512, 3.273, 8.443], [0.095, 1.511, 8.275], [9.752, 6.009, 11.063], [5.888, 0.479, 12.058], [1.773, 5.498, 11.036], [0.791, 5.145, 13.58], [6.562, 4.777, 5.919], [5.642, 3.287, 12.586], [8.876, 4.54, 13.488], [8.631, 10.097, 9.355], [9.449, 0.382, 8.178], [4.343, 6.039, 6.243], [8.344, 2.953, 5.44], [7.56, 0.912, 11.91], [5.7, 3.124, 10.046], [5.5, 7.775, 12.445], [0.892, 5.282, 7.114], [4.426, 1.811, 6.201], [4.299, 2.592, 7.624], [5.72, 2.302, 5.353], [7.528, 1.844, 21.282], [0.49, 3.236, 17.485], [2.276, 0.7, 21.701], [0.643, 9.877, 17.055], [4.028, 1.851, 21.282], [5.479, 1.985, 17.683], [7.366, 2.814, 17.645], [2.273, 5.954, 21.709], [0.525, 3.104, 19.703], [9.276, 8.394, 21.651], [4.164, 5.801, 16.683], [5.803, 9.701, 18.06], [4.378, 0.404, 17.137], [5.78, 0.7, 21.705], [0.43, 1.298, 17.114], [7.392, 3.909, 16.007], [9.222, 3.828, 18.1], [6.415, 5.687, 16.507], [4.841, 3.227, 14.967], [0.523, 5.629, 19.895], [4.023, 7.104, 21.279], [9.448, 8.176, 14.564], [9.276, 9.762, 20.173], [3.983, 3.59, 17.34], [7.487, 8.497, 17.56], [5.943, 7.175, 17.864], [7.891, 0.43, 15.08], [8.056, 6.918, 16.487], [9.273, 5.952, 21.712], [0.525, 1.847, 21.282], [5.777, 9.765, 20.176], [3.08, 1.877, 16.903], [5.775, 5.956, 21.709], [2.498, 9.782, 17.998], [2.548, 4.134, 15.546], [5.858, 4.374, 18.068], [7.528, 0.379, 19.884], [5.775, 3.142, 21.656], [9.276, 3.139, 21.665], [2.275, 9.768, 20.173], [2.272, 8.395, 21.645], [0.525, 8.355, 19.692], [7.526, 7.101, 21.281], [0.525, 0.382, 19.887], [9.275, 4.511, 20.19], [7.535, 3.102, 19.703], [5.772, 8.396, 21.651], [9.801, 10.125, 15.15], [4.026, 8.356, 19.693], [2.174, 4.238, 18.084], [1.855, 6.164, 15.814], [0.281, 7.508, 15.707], [7.456, 8.946, 15.162], [5.036, 1.372, 13.734], [10.431, 2.581, 14.471], [7.53, 8.351, 19.695], [4.024, 5.628, 19.896], [7.288, 1.67, 13.578], [4.029, 0.382, 19.889], [5.776, 4.516, 20.187], [2.277, 3.142, 21.657], [3.871, 9.895, 13.605], [8.037, 1.156, 16.826], [1.878, 9.958, 15.287], [0.524, 7.103, 21.279], [4.162, 8.937, 16.088], [3.962, 7.653, 17.7], [9.274, 0.695, 21.703], [9.315, 9.382, 17.944], [7.527, 5.628, 19.895], [2.273, 4.515, 20.186], [4.027, 3.104, 19.7], [1.103, 1.032, 14.303], [8.34, 7.016, 13.11], [6.782, 3.93, 14.138], [4.704, 9.456, 11.96], [2.094, 7.07, 17.499], [5.652, 0.56, 15.392], [6.581, 7.497, 13.96], [0.051, 8.595, 12.906]]}, "structure_after_r2SCAN": {"cell_angstrom": [10.5, 10.5, 27.0], "elements": "O O O O O Si Si O Si Si Si Si O O O O O O Si O O O Si O Si Si O Si Si O O O O O O Si O O O O Si O O O O Si Si Si O O O Si Si Si O O O O O O O Si O O O Si O O Si Si O O Hf Hf O Hf Hf O Hf O O O O O Hf O O O O Hf O O Hf Hf Hf Hf Hf O Hf O O Hf Hf O O O O O O O O Hf O O Hf O Hf O O O O O Hf O O Hf O O O O O Hf O O O O Hf O Hf O O O Hf O Mg O Mg Mg O O Mg O", "tags": "11100010101011010011110001001100010111001110101101010011110111000111000021212112221112111112212111112221211122222222222121111112212221112112122211111111", "positions_angstrom": [[7.588, 0.436, 10.204], [1.278, 7.761, 9.954], [6.42, 5.667, 14.423], [3.056, 2.138, 5.41], [9.836, 2.84, 7.703], [6.588, 8.017, 8.66], [8.681, 5.646, 12.2], [6.633, 6.939, 7.456], [2.756, 8.185, 9.443], [5.746, 5.693, 6.968], [5.897, 4.18, 11.278], [9.728, 3.36, 6.148], [9.751, 9.513, 10.41], [8.897, 2.083, 11.48], [7.892, 8.933, 8.505], [0.427, 0.612, 12.218], [4.562, 0.267, 6.577], [6.863, 2.815, 7.643], [5.145, 7.011, 11.091], [0.862, 3.2, 11.899], [7.374, 4.93, 11.49], [6.368, 7.324, 10.069], [1.737, 2.535, 6.244], [1.404, 1.349, 7.32], [3.181, 6.99, 6.823], [0.659, 6.229, 10.149], [0.522, 5.616, 8.652], [4.098, 9.515, 7.444], [10.329, 4.295, 14.435], [3.031, 1.914, 13.849], [2.936, 9.624, 8.596], [5.341, 8.984, 8.333], [10.031, 4.957, 6.274], [8.472, 10.178, 12.567], [1.696, 6.51, 6.422], [10.502, 1.959, 11.342], [3.87, 8.082, 10.667], [0.164, 5.034, 15.847], [3.284, 7.019, 8.458], [5.412, 4.876, 8.329], [3.398, 3.449, 14.291], [0.512, 1.741, 9.814], [4.861, 5.443, 11.085], [1.871, 3.975, 7.012], [3.166, 4.285, 12.899], [6.883, 3.196, 6.048], [3.33, 8.96, 14.636], [1.714, 4.532, 12.271], [3.531, 8.483, 6.321], [2.882, 7.434, 14.329], [0.426, 2.668, 5.288], [9.987, 9.742, 12.003], [5.512, 3.273, 8.443], [0.095, 1.511, 8.275], [9.785, 5.971, 11.004], [5.952, 0.532, 11.968], [1.83, 5.458, 10.964], [0.879, 5.23, 13.492], [6.562, 4.777, 5.919], [5.634, 3.261, 12.539], [9.021, 4.505, 13.399], [8.649, 10.088, 9.346], [9.449, 0.382, 8.178], [4.343, 6.039, 6.243], [8.344, 2.953, 5.44], [7.62, 0.962, 11.835], [5.714, 3.115, 10.032], [5.552, 7.773, 12.422], [0.892, 5.282, 7.114], [4.426, 1.811, 6.201], [4.299, 2.592, 7.624], [5.72, 2.302, 5.353], [7.91, 1.693, 21.074], [0.904, 3.086, 17.134], [2.658, 0.55, 21.494], [0.994, 9.642, 16.97], [4.41, 1.7, 21.074], [5.799, 1.86, 17.522], [7.741, 2.658, 17.456], [2.655, 5.803, 21.502], [0.907, 2.953, 19.495], [9.658, 8.243, 21.443], [4.641, 5.637, 16.55], [6.099, 9.54, 17.838], [4.635, 0.317, 17.02], [6.162, 0.55, 21.497], [0.795, 1.121, 16.792], [7.721, 3.741, 15.785], [9.628, 3.58, 17.824], [6.827, 5.552, 16.316], [4.906, 3.22, 14.919], [0.905, 5.479, 19.687], [4.405, 6.953, 21.072], [9.574, 8.128, 14.562], [9.658, 9.611, 19.965], [4.363, 3.496, 17.197], [7.81, 8.451, 17.363], [6.393, 7.034, 17.677], [7.992, 0.376, 14.871], [8.436, 6.918, 16.149], [9.655, 5.801, 21.504], [0.907, 1.696, 21.075], [6.159, 9.614, 19.969], [3.372, 1.811, 16.74], [6.157, 5.806, 21.501], [2.86, 9.676, 17.833], [2.558, 4.15, 15.457], [6.292, 4.233, 17.879], [7.91, 0.228, 19.676], [6.157, 2.992, 21.449], [9.658, 2.988, 21.457], [2.657, 9.617, 19.965], [2.654, 8.244, 21.438], [0.907, 8.205, 19.485], [7.908, 6.95, 21.074], [0.907, 0.232, 19.679], [9.657, 4.36, 19.982], [7.917, 2.951, 19.496], [6.154, 8.246, 21.444], [9.91, 10.108, 14.909], [4.408, 8.205, 19.485], [2.537, 4.096, 17.917], [1.937, 6.231, 15.673], [0.566, 7.792, 15.775], [7.586, 8.91, 15.043], [5.056, 1.366, 13.642], [10.654, 2.757, 14.75], [7.912, 8.2, 19.487], [4.406, 5.478, 19.688], [7.39, 1.74, 13.451], [4.411, 0.231, 19.681], [6.158, 4.366, 19.979], [2.659, 2.991, 21.449], [3.996, 9.907, 13.464], [8.24, 0.938, 16.663], [2.126, 9.897, 15.197], [0.906, 6.952, 21.071], [4.44, 8.804, 15.869], [4.402, 7.492, 17.488], [9.656, 0.545, 21.495], [9.628, 9.288, 17.792], [7.909, 5.477, 19.688], [2.655, 4.364, 19.978], [4.409, 2.953, 19.492], [1.127, 1.01, 14.549], [8.444, 6.999, 13.046], [6.983, 3.79, 13.961], [4.838, 9.476, 11.832], [2.513, 6.95, 17.342], [5.801, 0.527, 15.221], [6.695, 7.457, 13.889], [0.083, 8.528, 12.814]]}, "run_times": ["melt and quench of 2 cells with the learned potential PET-MAD, 64 runs (152 atoms): 2,771 to 5,399 s each on 4 vCPUs (AMD EPYC, Intel Xeon).", "r²SCAN relaxation, 128 runs (152 atoms): 72 to 537 s each on 16 vCPUs (AMD EPYC, Intel Xeon).", "HSE06 single point, 4 runs (152 atoms): 340 to 747 s each on 16 vCPUs (AMD EPYC, Intel Xeon)."]}